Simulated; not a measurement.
{"formula": "Bi2MgCrO6", "space_group": "P-1", "property": "electric field gradients and quadrupole couplings", "method": {"name": "r²SCAN+U (U = 1 eV on Cr)", "program": "dft", "known_error": "In our tests on 74 crystals, none a known magnet or with a U, 83 quadrupole couplings lay typically 10% from the measured ones, but small ones can be far off, and in four salts with nearly degenerate d orbitals Fe's Mössbauer splittings were mostly 1.6 to 3 times too large."}, "notes": ["The gradients are for atoms at rest. Vzz is the tensor's principal value of largest size. A coupling is the size of eQVzz/h, for the isotope's tabulated quadrupole moment Q (Stone, IAEA, INDC(NDS)-0833, 2021, and for Bi arXiv:2503.19488). A site's number counts its element's sites in the structure's order. The gradients are calculated with harder PAW data than usual, which can change the gradients at elements other than Bi by about a tenth.", "Spin–orbit coupling is left out, which can move the gradients at and beside Bi. In our tests it moved some heavy elements' by next to nothing, and Bi's in Bi₂Se₃ by over half.", "The gradients are those of the magnetic state, whose order, uneven filling of the orbitals or slight distortion can give a site a gradient or an asymmetry that the structure's symmetry forbids. Where it makes a site's atoms differ, the largest is given. An NQR line leaves out the hyperfine field of that order, which would split it.", "The remaining notes are on the crystal's structure and ground state.", "r²SCAN+U can choose the wrong magnetic order, or give one to a crystal that really has none.", "With a U, an order of the d orbitals can distort a crystal far more than it really does."], "caution": "Some of these results are doubtful; see the notes after them.", "structure": {"cell": {"a": 5.43, "b": 5.458, "c": 5.502, "alpha": 60.74, "beta": 89.56, "gamma": 60.27}, "sites": [["Bi", "2i", 0.2213, 0.5222, 0.7178], ["Mg", "1a", 0, 0, 0], ["Cr", "1f", 0.5, 0, 0.5], ["O", "2i", 0.199, 0.4909, 0.3122], ["O", "2i", 0.1994, 0.9964, 0.3195], ["O", "2i", 0.352, 0.9278, 0.819]], "relaxed_in": "r²SCAN+U (U = 1 eV on Cr)", "starting_structure": "a calculated one from the Alexandria database"}, "values": {"sites": {"Bi": {"Vzz_1e21_V_per_m2": -13.6, "asymmetry": 0.16, "Vzz_axis": "at 45° to its shortest bond (to O)", "isotope": "209Bi", "quadrupole_coupling_size_MHz": 139, "highest_NQR_line_MHz": 23.1}, "Mg": {"Vzz_1e21_V_per_m2": -0.63, "asymmetry": 0.54, "isotope": "25Mg", "quadrupole_coupling_size_MHz": 3.03, "highest_NQR_line_MHz": 0.865}, "Cr": {"Vzz_1e21_V_per_m2": 6.57, "asymmetry": 0.74, "isotope": "53Cr", "quadrupole_coupling_size_MHz": 23.8, "highest_NQR_line_MHz": 12.9}, "O1": {"Vzz_1e21_V_per_m2": -2.59, "asymmetry": 0.67, "isotope": "17O", "quadrupole_coupling_size_MHz": 1.61, "highest_NQR_line_MHz": 0.449}, "O2": {"Vzz_1e21_V_per_m2": -2.46, "asymmetry": 0.27, "isotope": "17O", "quadrupole_coupling_size_MHz": 1.52, "highest_NQR_line_MHz": 0.45}, "O3": {"Vzz_1e21_V_per_m2": -2.83, "asymmetry": 0.44, "isotope": "17O", "quadrupole_coupling_size_MHz": 1.75, "highest_NQR_line_MHz": 0.506}}}, "ground_state": {"method": "r²SCAN+U", "program": "dft", "energy_above_hull_meV_per_atom": 89, "magnetic_order": "ferromagnetic", "kind_of_order_is_decided_in_this_method": false}, "notes_on_the_results": {"notes": ["By Löwdin's projections, Bi's p orbital along the axis of Vzz holds 0.57 electrons, and the two across it 0.52 each on average. These counts move charge from anions to cations, so they compare only between sites with like neighbours, and to about 0.03 electron. In our tests an imbalance of under 0.2 electron followed the gradient poorly.", "At Mg, Cr, O1, O2 and O3, a coarser mesh of k-points may change the gradient by up to a quarter, or by 0.04 × 10²¹ V/m² where it is small.", "The remaining notes are on the crystal's structure and ground state.", "The crystal's relaxation began in space group C2/m with 10 atoms in the primitive cell, and didn't keep that symmetry.", "The magnetic order is undecided, since the lowest states are too close to rank with confidence.", "The electrons with a U may settle in several states, and this is the lowest that a search found in this cell.", "The crystal comes out as a metal with its U, which suits insulators: a U favours moments, and an order of charges or orbitals that would open a gap can be missed.", "Spin–orbit coupling takes the ground state's density of states at the Fermi level from 0.07 to 0.09 per eV per atom."]}, "run_times": {"this_property": ["r²SCAN+U single point with electric field gradients (20 atoms, 864 k-points, spin-polarised, 800 eV cutoff): 16 min on 32 vCPUs (AMD EPYC).", "r²SCAN+U single point with electric field gradients (20 atoms, 450 k-points, spin-polarised, 800 eV cutoff): 11 min on 16 vCPUs (AMD EPYC).", "r²SCAN+U single point (20 atoms, 450 k-points, spin-polarised): 2.8 min on 16 vCPUs (AMD EPYC).", "Together these used 12 vCPU-hours."]}}